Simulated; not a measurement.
{"title": "A matched pair for the selective deposition of Mo: MoCl₅, with SiMe₃(NMe₂) as the inhibitor, on TiC(100) and on SiO₂", "precursor": "MoCl₅ [molybdenum pentachloride]", "inhibitor": "SiMe₃(NMe₂) [(dimethylamino)trimethylsilane]", "co-reactant": "H₂ [hydrogen]", "series": ["Selective deposition: MoCl₅ [molybdenum pentachloride], after SiMe₃(NMe₂) [(dimethylamino)trimethylsilane], on two surfaces. The first is each member in turn, and the second is amorphous SiO₂ with 4.1 OH per nm²"], "method": "Plane-wave PAW DFT, on periodic slabs. Learned potentials quenched any glass and proposed the poses and paths, and r²SCAN+rVV10 refined the lowest, so it gives the structures, bond lengths and charges. The other functionals' energies are single points on those structures, with hybrids only where the slab has a gap. A lower pose or path may exist, and only a few sorts of first reaction were searched. On a layer those were up to three sorts at what is left of the surface, and one attack on the inhibitor.", "known_errors": "Such calculations failed our test of whether they predict a measured selectivity. A kinetic rule, which we fixed beforehand, turned their energies into a call of growth on one surface, on the other, or with no selectivity. It was right for 22 of 50 published cases (44%), where always saying “no selectivity” is right for 25. Of the 25 selective cases it got 6 and had 3 backwards, and it called 9 of the other 25 selective. Where all the functionals agreed it was right for 19 of 38. On 24 further cases it got 11, as does that same guess. This tests the slabs, the energies and that rule together, and says nothing of any one energy's accuracy. The simpler comparisons of rates that are given here weren't tested themselves, and neither they nor the methods' agreement should be read as a forecast of whether or where a film grows. Each surface is one small, ideal patch, which is taken to stay as it is. A rate is that of the most reactive site that was found, however scarce, so a face with few such sites can seem as reactive as one with many. Steps, grain boundaries, dirt, later reactions, the precursor's decomposition in the gas and the growth of nuclei are left out, so a ratio of first steps' rates isn't a film's selectivity. This method's transition states missed our check against measurements: r²SCAN+rVV10 put 18 of 19, mostly of small molecules on silicon and metals, lower against the gas than experiments do, and was off by 0.38 eV on average (76% of their mean size, or 3.7 decades in a rate at 250 °C), and rev-vdW-DF2 by 0.30 eV (59%). A second check judged r²SCAN+rVV10's mean errors by pass marks that we fixed beforehand. Its measurements are mostly of small molecules, and its desorptions mostly of weakly bound ones, near 200 K. The 55 free-energy barriers to desorption from metals were 22% off, mostly too high, which passes, but is no better than guessing one value for all (rev-vdW-DF2 was 30% off, mostly too low, and misses). Without Au and Ag r²SCAN+rVV10's error is 32%, which would miss. The 31 on bare oxides and graphite were 18% off, which passes (rev-vdW-DF2 was 29% off, and misses). The 20 prefactors of desorption were 1.5 decades off, mostly too high, which only just passes, but is no better than guessing one value for all. The 16 free-energy barriers to a first reaction on metals were 26% off, mostly too low, which misses (rev-vdW-DF2 was 26% off, mostly too low, and misses). The 14 free-energy barriers to a layer's decomposition on metals were 51% off, mostly too high, which misses, and is no better than guessing one value for all (rev-vdW-DF2 was 50% off, and misses). The worst was four times too high, in a perfect layer that left its fragments no free site, and 3 more layers gave no value. The 10 chances that a precursor reacts at a collision were 4.2 decades off, too high in 8, which misses, and is no better than guessing one value for all (rev-vdW-DF2 was 4.0 decades off, too high in 8, and misses). About half of those references are our estimates from the dose that saturates a face, whereas the calculation is for its best site. The 12 chances that H₂ or CH₄ reacts at a collision with a metal were 1.6 decades off, too high in 12, which passes (rev-vdW-DF2 was 1.0 decades off, too high in 10, and passes). The 43 full layers' densities were 27% off, which misses. On metals the outcome was right for 42 of 43 molecules that react on heating, and 18 of 27 that leave whole, which misses. Another 5 of its slowest cases hadn't ended. No rate was checked for a precursor of Mo, Ru or Hf, on a native oxide, or for any precursor on a layer. The SiO₂ slab isn't in its lowest form. The values here count from the slab as it was prepared, unless they say otherwise.", "definitions": "Energies are electronic ones, in eV, with no zero-point term. A binding energy, a top and a reaction energy count from the surface and the molecule apart, and are negative where they lie lower. A reaction's top is its highest saddle, or what stands in for one, and its products may lie higher still. Its barrier is that top above the whole molecule's bound state, as it's given. No barrier was searched between that state and the gas or a path's start, so the desorption barrier is taken as the binding's size. A reaction's values are those of the site where its path was followed, and its product may lie lower at another. A table of the fastest reaction's rates takes each method's own fastest at each temperature. But on a layer each reaction's way in from the gas was followed too, and gives the top where it's the harder step. A layer's loss counts from the intact layer, with any co-reactant apart. It's that of one of the better-held molecules, so a weaker one may go sooner, and the last ones later. A method that has no value for it is given r²SCAN+rVV10's in the fates. Those and the uptakes are a freshly dosed layer's, before any co-reactant. A star marks what is bound to the surface, and ·H a molecule or ligand that has taken up a hydrogen.", "rates": {"about": "Rates are by transition-state theory, from each named method's energies on r²SCAN+rVV10's structures, with a value for each temperature. The spread is the range of the methods' logarithms. rev-vdW-DF2 and optB88-vdW are close kin, so their agreement shows little. Gases are ideal, with their translation, rigid rotation, symmetry number and spin. Calculated vibrations are r²SCAN+rVV10's harmonic ones, of the whole molecule and of the surface's light atoms that it engages. A small imaginary one counts as real, and any under 50 cm⁻¹ is raised to that. Vibrations from the clean face are r²SCAN+rVV10's harmonic ones for the same sort of state without the inhibitor, so they leave out any entropy that crowding takes. Estimated vibrations come from a rule of ours, which turns a gas's rigid motions into soft vibrations and is fitted to calculated ones, so their prefactors are only typical ones. On 919 calculated states, most of them outside that fit, it misses the free energy's thermal part by 12% on average (about 13-fold in a rate at 280 °C), and by far more with bulky ligands, so it's shifted to match a like calculated state where there is one. Every site is taken to cover 0.2 nm², to match the calculated one, to ignore its neighbours and to trap each molecule that strikes it while it's empty. Desorption follows from that by detailed balance. “At once” marks a constant over kT/h, about 10¹³ s⁻¹, where this theory fails and no spread is given. A reaction's rate is how fast an unreacted site is converted for good, if that were its only reaction. A product can fall back until its by-product leaves, or until a further step uses it up, which is assumed to take a second. Only the time that a site spends unreacted is counted, so a rate can exceed that step's. A layer's group that leaves as a molecule counts as lost only once it's in the gas. The rate includes the wait for a molecule, so it can't exceed the collisions, and methods that all reach that limit may still differ on the barrier. Tunnelling, other conformers and a weakly bound molecule's free gliding are left out, so the spread isn't the whole error. These are single steps on an ideal face, and not rates of growth.", "celsius": [250, 400, 550], "pressures_Pa": {"precursor": 10, "inhibitor": 100, "co-reactant": 100}}, "surfaces": {"TiC(100)": {"is": "bare TiC(100)", "work_function_eV": {"r²SCAN+rVV10": 4.5}}, "SiO₂": {"is": "amorphous SiO₂ with 4.1 OH per nm²", "note": "This is one patch of 1.5 nm² of one glass, whose sites differ from each other and from other patches'. It has strained small rings, and hollows about 5 Å deep.", "slab's_band_edges_from_the_vacuum_eV": {"r²SCAN+rVV10": {"highest_filled": -8.15, "lowest_empty": -1.93}, "HSE06-D3(BJ)": {"highest_filled": -9.09, "lowest_empty": -1.75}}}}, "precursor_on_the_clean_surfaces": {"TiC(100)": {"cell": "1.21 nm², 104 atoms before the gas, 3×3 k-points and 510 eV", "whole_molecule": {"held_by": "1 bond between its Mo and the face's C and 4 bonds between its Cl and the face's Ti", "shortest_distances_Å": {"its Mo to the face's C": 2.03, "its Cl to the face's Ti": 2.45}, "its_most_stretched_bond": "Mo–Cl, by 8%", "bader_charge_of_the_bound_molecule_e": -0.96, "binding_energy_eV": {"r²SCAN+rVV10": -4.36, "rev-vdW-DF2": -4.02, "optB88-vdW": -4.14, "spread": "0.34 eV (8%)"}, "vibrations": "calculated", "desorption": {"log10_prefactor_per_second_at_400_C": 19.2, "log10_rate_constant_per_second": {"r²SCAN+rVV10": [-21.5, -12.4, -6.7], "rev-vdW-DF2": [-18.2, -9.8, -4.6], "optB88-vdW": [-19.4, -10.8, -5.3], "spread": [3.3, 2.6, 2.1]}}}, "fastest_reaction_by_r²SCAN+rVV10_at_400_C": {"equation": "MoCl₅ → MoCl₄* + Cl*", "doubts": ["Some of these results are doubtful; see the notes after them."], "sort": "scission of its Mo–Cl bond", "lengths_at_its_top_Å": {"Mo–Cl, parting": 3.36}, "bader_charge_of_the_gas's_atoms_at_its_end_e": -1.22, "barrier_eV": {"r²SCAN+rVV10": 1.05, "rev-vdW-DF2": 1.0, "optB88-vdW": 0.98, "spread": "0.07 eV (7%)"}, "top_eV": {"r²SCAN+rVV10": -3.32, "rev-vdW-DF2": -3.01, "optB88-vdW": -3.16, "spread": "0.31 eV (9%)"}, "reaction_energy_eV": {"r²SCAN+rVV10": -4.68, "rev-vdW-DF2": -4.28, "optB88-vdW": -4.45, "spread": "0.40 eV (9%)"}, "vibrations": "calculated", "log10_prefactor_per_second_at_400_C": 13.0, "notes_on_the_results": {"doubts": ["By r²SCAN+rVV10 at 400 °C its product mostly falls back, so its rate rests on the assumed further step, and would be higher if that is quicker."]}}, "log10_rate_of_the_fastest_reaction_per_site_per_second": {"r²SCAN+rVV10": [2.6, 2.4, 1.9], "rev-vdW-DF2": [2.5, 2.0, 1.7], "optB88-vdW": [2.8, 2.3, 1.9], "spread": [0.3, 0.4, 0.2]}}, "SiO₂": {"cell": "1.45 nm², 101 atoms before the gas, 1×1 k-points and 540 eV", "whole_molecule": {"held_by": "1 bond between its Mo and the face's O and 1 hydrogen bond between its Cl and the face's H", "shortest_distances_Å": {"its Mo to the face's O": 2.28, "its Cl to the face's H": 2.11}, "bader_charge_of_the_bound_molecule_e": -0.04, "binding_energy_eV": {"r²SCAN+rVV10": -1.08, "rev-vdW-DF2": -0.9, "optB88-vdW": -1.18, "HSE06-D3(BJ)": -1.15, "spread": "0.28 eV (26%)"}, "vibrations": "calculated", "desorption": {"log10_prefactor_per_second_at_400_C": 17.6, "log10_rate_constant_per_second": {"r²SCAN+rVV10": [8.3, 10.4, 11.7], "rev-vdW-DF2": [10.0, 11.7, 12.8], "optB88-vdW": [7.4, 9.7, 11.1], "HSE06-D3(BJ)": [7.6, 9.9, 11.3], "spread": [2.6, 2.0, 1.7]}}}, "fastest_reaction_by_r²SCAN+rVV10_at_400_C": {"equation": "O–H* + MoCl₅ → O–MoCl₄* + HCl", "doubts": ["Some of these results are doubtful; see the notes after them."], "sort": "exchange of its Cl with the face's O–H", "lengths_at_its_top_Å": {"O–H, parting": 1.83, "H–Cl, forming": 1.31, "Mo–O, forming": 1.96}, "barrier_eV": {"r²SCAN+rVV10": 0.66, "rev-vdW-DF2": 0.6, "optB88-vdW": 0.56, "HSE06-D3(BJ)": 0.64, "spread": "0.10 eV (15%)"}, "top_eV": {"r²SCAN+rVV10": -0.41, "rev-vdW-DF2": -0.31, "optB88-vdW": -0.62, "HSE06-D3(BJ)": -0.51, "spread": "0.31 eV (76%)"}, "reaction_energy_with_the_by_product_in_the_gas_eV": {"r²SCAN+rVV10": -0.2, "rev-vdW-DF2": -0.15, "optB88-vdW": -0.4, "HSE06-D3(BJ)": -0.35, "spread": "0.25 eV (125%)"}, "the_same_with_the_product_settled_to_a_lower_form_which_the_rates_do_not_use_eV": {"r²SCAN+rVV10": -0.67, "rev-vdW-DF2": -0.5, "optB88-vdW": -0.65, "HSE06-D3(BJ)": -0.72, "spread": "0.22 eV (33%)"}, "desorption_barrier_of_the_by_product_eV": {"r²SCAN+rVV10": 0.34, "rev-vdW-DF2": 0.31, "optB88-vdW": 0.4, "HSE06-D3(BJ)": 0.37, "spread": "0.09 eV (26%)"}, "vibrations": "calculated", "log10_prefactor_per_second_at_400_C": 13.3, "notes_on_the_results": {"doubts": ["Another proposed path, which might be lower, came to nothing in DFT."]}}, "log10_rate_of_the_fastest_reaction_per_site_per_second": {"r²SCAN+rVV10": [3.1, 2.3, 1.8], "rev-vdW-DF2": [2.2, 1.6, 1.2], "optB88-vdW": [4.1, 3.7, 3.1], "HSE06-D3(BJ)": [3.8, 3.0, 2.4], "spread": [1.9, 2.1, 1.9]}, "other_reactions": [{"equation": "MoCl₅ → MoCl₄* + Cl*", "no_result": "DFT followed it, but its top, its product or its rate was unsound, so its values are left out. As calculated it wasn't clearly faster than those that are given, though it might be."}]}}, "inhibitor_on_the_clean_surfaces": {"TiC(100)": {"cell": "1.21 nm², 104 atoms before the gas, 3×3 k-points and 510 eV", "whole_molecule": {"held_by": "1 bond between its N and the face's Ti", "shortest_distances_Å": {"its N to the face's Ti": 2.55}, "its_most_stretched_bond": "Si–N, by 4%", "bader_charge_of_the_bound_molecule_e": -0.07, "binding_energy_eV": {"r²SCAN+rVV10": -1.09, "rev-vdW-DF2": -0.95, "optB88-vdW": -1.1, "spread": "0.15 eV (14%)"}, "vibrations": "calculated", "desorption": {"log10_prefactor_per_second_at_400_C": 18.8, "log10_rate_constant_per_second": {"r²SCAN+rVV10": [9.6, 11.7, 13.0], "rev-vdW-DF2": [11.0, 12.7, "at once"], "optB88-vdW": [9.5, 11.6, 12.9], "spread": [1.5, 1.1, null]}}}, "fastest_reaction_by_r²SCAN+rVV10_at_400_C": {"equation": "SiMe₃(NMe₂) → SiMe₃* + NMe₂*", "doubts": ["Some of these results are doubtful; see the notes after them."], "sort": "scission of its Si–NMe₂ bond", "lengths_at_its_top_Å": {"Si–N, parting": 2.0}, "bader_charge_of_the_gas's_atoms_at_its_end_e": 0.24, "barrier_eV": {"r²SCAN+rVV10": 1.42, "rev-vdW-DF2": 1.39, "optB88-vdW": 1.46, "spread": "0.07 eV (5%)"}, "top_eV": {"r²SCAN+rVV10": 0.33, "rev-vdW-DF2": 0.44, "optB88-vdW": 0.36, "spread": "0.11 eV (33%)"}, "reaction_energy_eV": {"r²SCAN+rVV10": -1.1, "rev-vdW-DF2": -0.93, "optB88-vdW": -0.94, "spread": "0.17 eV (15%)"}, "vibrations": "calculated", "log10_prefactor_per_second_at_400_C": 10.8, "notes_on_the_results": {"doubts": ["By r²SCAN+rVV10 at 400 °C its product mostly falls back, so its rate rests on the assumed further step, and would be higher if that is quicker.", "Its reaction energy is that of a lower form of the product, to which no way was calculated."]}}, "log10_rate_of_the_fastest_reaction_per_site_per_second": {"r²SCAN+rVV10": [-7.2, -7.4, -8.7], "rev-vdW-DF2": [-8.2, -8.6, -9.7], "optB88-vdW": [-7.5, -8.6, -9.7], "spread": [1.0, 1.2, 1.0]}, "other_reactions": [{"equation": "SiMe₃(NMe₂) → C₅H₁₄NSi* + H*, by C–H scission", "r²SCAN+rVV10": {"top_eV": -0.02, "reaction_energy_eV": -0.18}, "notes_on_the_results": {"doubts": ["At 400 °C its product mostly falls back."]}}]}, "SiO₂": {"cell": "1.45 nm², 101 atoms before the gas, 1×1 k-points and 540 eV", "whole_molecule": {"held_by": "1 hydrogen bond between its N and the face's H", "shortest_distances_Å": {"its N to the face's H": 1.61}, "its_most_stretched_bond": "Si–N, by 3%", "bader_charge_of_the_bound_molecule_e": 0.12, "binding_energy_eV": {"r²SCAN+rVV10": -1.08, "rev-vdW-DF2": -1.06, "optB88-vdW": -1.3, "HSE06-D3(BJ)": -1.18, "ωB97M-V": -1.06, "spread": "0.24 eV (22%)"}, "vibrations": "calculated", "desorption": {"log10_prefactor_per_second_at_400_C": 18.2, "log10_rate_constant_per_second": {"r²SCAN+rVV10": [8.8, 10.9, 12.2], "rev-vdW-DF2": [9.0, 11.1, 12.4], "optB88-vdW": [6.7, 9.3, 10.9], "HSE06-D3(BJ)": [7.9, 10.2, 11.7], "ωB97M-V": [9.1, 11.1, 12.4], "spread": [2.4, 1.8, 1.5]}}}, "fastest_reaction_by_r²SCAN+rVV10_at_400_C": {"equation": "O–H* + SiMe₃(NMe₂) → O–SiMe₃* + HNMe₂", "doubts": ["Some of these results are doubtful; see the notes after them."], "sort": "exchange of its NMe₂ with the face's O–H", "lengths_at_its_top_Å": {"O–H, parting": 2.16, "H–N, forming": 1.02, "Si–O, forming": 1.93}, "barrier_eV": {"r²SCAN+rVV10": 0.45, "rev-vdW-DF2": 0.48, "optB88-vdW": 0.43, "HSE06-D3(BJ)": 0.54, "ωB97M-V": 0.38, "spread": "0.16 eV (36%)"}, "top_eV": {"r²SCAN+rVV10": -0.64, "rev-vdW-DF2": -0.59, "optB88-vdW": -0.87, "HSE06-D3(BJ)": -0.64, "ωB97M-V": -0.68, "spread": "0.28 eV (44%)"}, "reaction_energy_with_the_by_product_in_the_gas_eV": {"r²SCAN+rVV10": -0.99, "rev-vdW-DF2": -0.92, "optB88-vdW": -1.02, "HSE06-D3(BJ)": -1.01, "ωB97M-V": -1.0, "spread": "0.10 eV (10%)"}, "desorption_barrier_of_the_by_product_eV": {"r²SCAN+rVV10": 0.51, "rev-vdW-DF2": 0.47, "optB88-vdW": 0.66, "HSE06-D3(BJ)": 0.54, "ωB97M-V": 0.54, "spread": "0.19 eV (37%)"}, "vibrations": "calculated", "log10_prefactor_per_second_at_400_C": 12.1, "notes_on_the_results": {"doubts": ["An approximate top stands in for its transition state, so its rate is rough.", "Its top is a saddle that a separate search of ours found, and wasn't converged again here."]}}, "log10_rate_of_the_fastest_reaction_per_site_per_second": {"r²SCAN+rVV10": [3.3, 2.4, 1.7], "rev-vdW-DF2": [2.8, 2.0, 1.4], "optB88-vdW": [5.1, 4.1, 3.2], "HSE06-D3(BJ)": [3.3, 2.3, 1.7], "ωB97M-V": [3.7, 2.6, 2.0], "spread": [2.3, 2.1, 1.8]}}}, "inhibitor_layers": {"TiC(100)": {"no_layer": "No layer was built, since by r²SCAN+rVV10 the whole molecule leaves within a second even at 100 °C, and no reaction that was found would leave a lasting product within an hour at 1 kPa and up to 400 °C."}, "SiO₂": {"form": "a layer of SiC₃H₉ from SiMe₃(NMe₂), held by Si–O bonds, in place of some of the face's H (SiMe₃(NMe₂) + H* → SiC₃H₉* + C₂H₇N)", "molecules_in_the_cell": 4, "molecules_per_nm2": 2.8, "height_Å": 3.1, "bonds_to_the_face": {"Si–O": {"for_each_molecule": 1.0, "mean_Å": 1.67}}, "share_of_the_face_hidden_from_above": 0.79, "widest_opening_from_above_Å": 3.2, "widest_opening_with_one_missing_Å": 5.1, "face's_protons_left_in_the_cell": {"O–H": 2}, "energy_of_adding_the_first_eV": {"r²SCAN+rVV10": -1.06, "rev-vdW-DF2": -0.97, "optB88-vdW": -1.11, "HSE06-D3(BJ)": -1.12, "ωB97M-V": -1.06, "spread": "0.15 eV (14%)"}, "loss_by_heat": {"equation": "C₃H₉OSi* + H* → C₃H₁₀OSi", "doubts": ["Some of these results are doubtful; see the notes after them."], "top_eV": {"r²SCAN+rVV10": 1.49, "rev-vdW-DF2": 1.39, "optB88-vdW": 1.46, "HSE06-D3(BJ)": 1.59, "ωB97M-V": 1.52, "spread": "0.20 eV (13%)"}, "reaction_energy_with_the_by_product_in_the_gas_eV": {"r²SCAN+rVV10": 2.16, "rev-vdW-DF2": 1.95, "optB88-vdW": 2.21, "HSE06-D3(BJ)": 2.31, "ωB97M-V": 2.17, "spread": "0.36 eV (17%)"}, "vibrations": "calculated and estimated", "log10_rate_per_molecule_per_second": {"r²SCAN+rVV10": [-1.4, 2.0, 4.1], "rev-vdW-DF2": [-0.4, 2.7, 4.7], "optB88-vdW": [-1.5, 2.2, 4.3], "HSE06-D3(BJ)": [-2.5, 1.3, 3.5], "ωB97M-V": [-1.7, 1.8, 3.9], "spread": [2.1, 1.4, 1.2]}, "notes_on_the_results": {"doubts": ["Its top has no imaginary vibration among the atoms that were moved, so it's very flat, or needs more of the face to move.", "A path with a saddle 0.28 eV lower was passed over, for its poorer product or its other stages.", "The step C₃H₉OSi* + H* → C₃H₁₀OSi uses up a cell's 2 remaining acidic H, so by itself it can take at most 2 of its 4 molecules, and only thins the layer.", "The layer is crowded, in that its weakest molecule gains 0.4 eV less than a lone one in r²SCAN+rVV10. Any one molecule's loss can relieve that, so a fast loss may only thin the layer."]}}, "loss_by_H₂": {"equation": "C₃H₉Si* + H₂ → C₃H₁₀Si + H*", "doubts": ["Some of these results are doubtful; see the notes after them."], "top_eV": {"r²SCAN+rVV10": 2.46, "rev-vdW-DF2": 2.38, "optB88-vdW": 2.44, "HSE06-D3(BJ)": 2.45, "ωB97M-V": 2.59, "spread": "0.21 eV (9%)"}, "reaction_energy_with_the_by_product_in_the_gas_eV": {"rev-vdW-DF2": 1.13, "optB88-vdW": 1.4, "HSE06-D3(BJ)": 1.21, "ωB97M-V": 1.29}, "vibrations": "calculated", "log10_rate_per_molecule_per_second": {"rev-vdW-DF2": [-19.4, -14.2, -10.9], "optB88-vdW": [-20.0, -14.7, -11.3], "HSE06-D3(BJ)": [-14.7, -11.3], "ωB97M-V": [-21.4, -15.8, -12.2]}, "notes_on_the_results": {"doubts": ["The layer is crowded, in that its weakest molecule gains 0.4 eV less than a lone one in r²SCAN+rVV10. Any one molecule's loss can relieve that, so a fast loss may only thin the layer."]}}}}, "precursor_on_a_full_layer": {"SiO₂": {"note": "These take the layer as given, though r²SCAN+rVV10 doesn't show it to stay at 400 or 550 °C.", "cell": "1.45 nm², with 149 atoms in the slab and its layer, 1×1 k-points and a cutoff of 540 eV", "not_searched": ["The clean face's reaction MoCl₅ → MoCl₄* + Cl* wasn't searched here."], "whole_molecule": {"held_by": "no bond or hydrogen bond, going by distances", "shortest_distances_Å": {"its Cl to an inhibitor's H": 2.87}, "height_of_its_Mo_above_the_undisturbed_layer's_highest_heavy_atom_Å": 1.3, "bader_charge_of_the_bound_molecule_e": -0.01, "binding_energy_eV": {"r²SCAN+rVV10": -0.56, "rev-vdW-DF2": -0.51, "optB88-vdW": -0.76, "HSE06-D3(BJ)": -0.73, "spread": "0.25 eV (45%)"}, "vibrations": "estimated", "desorption": {"log10_rate_constant_per_second": {"r²SCAN+rVV10": [12.5, "at once", "at once"], "rev-vdW-DF2": [13.0, "at once", "at once"], "optB88-vdW": [10.6, 12.0, 12.8], "HSE06-D3(BJ)": [10.9, 12.2, 12.9], "spread": [2.4, null, null]}}}, "fastest_reaction_by_r²SCAN+rVV10_at_400_C": {"equation": "O–[C₃H₉Si]* + MoCl₅ → O–MoCl₄* + [C₃H₉Si]Cl, where the inhibitor's group is in square brackets", "sort": "an attack across the Si–O bond that anchors the inhibitor", "lengths_at_its_top_Å": {"Si–O, parting": 2.84, "Si–Cl, forming": 3.61, "Mo–O, forming": 1.97}, "barrier_eV": {"r²SCAN+rVV10": 1.67, "rev-vdW-DF2": 1.73, "optB88-vdW": 1.61, "HSE06-D3(BJ)": 1.74, "spread": "0.13 eV (8%)"}, "top_eV": {"r²SCAN+rVV10": 1.11, "rev-vdW-DF2": 1.22, "optB88-vdW": 0.86, "HSE06-D3(BJ)": 1.01, "spread": "0.36 eV (32%)"}, "reaction_energy_with_the_by_product_in_the_gas_eV": {"r²SCAN+rVV10": 0.11, "rev-vdW-DF2": 0.23, "optB88-vdW": 0.24, "HSE06-D3(BJ)": 0.0, "spread": "0.24 eV (218%)"}, "desorption_barrier_of_the_by_product_eV": {"r²SCAN+rVV10": 0.28, "rev-vdW-DF2": 0.19, "optB88-vdW": 0.57, "HSE06-D3(BJ)": 0.31, "spread": "0.38 eV (136%)"}, "vibrations": "estimated", "log10_prefactor_per_second_at_400_C": 12.2}, "log10_rate_of_the_fastest_reaction_per_site_per_second": {"r²SCAN+rVV10": [-12.0, -9.5, -7.8], "rev-vdW-DF2": [-13.1, -10.3, -8.5], "optB88-vdW": [-9.6, -7.6, -6.3], "HSE06-D3(BJ)": [-11.1, -8.7, -7.2], "spread": [3.5, 2.7, 2.2]}, "other_reactions": [{"equation": "O–H* + MoCl₅ → O–MoCl₄* + HCl", "doubts": ["Some of these results are doubtful; see the notes after them."], "r²SCAN+rVV10": {"top_eV": 1.68, "reaction_energy_with_the_by_product_in_the_gas_eV": 0.57}, "notes_on_the_results": {"doubts": ["Its saddle wasn't followed down to the reactants and the products."]}}]}}, "precursor_on_a_layer_with_one_molecule_missing": {"SiO₂": {"note": "These take the layer as given, though r²SCAN+rVV10 doesn't show it to stay at 400 or 550 °C.", "cell": "1.45 nm², with 137 atoms in the slab and its layer, 1×1 k-points and a cutoff of 540 eV", "not_searched": ["The clean face's reaction MoCl₅ → MoCl₄* + Cl* wasn't searched here."], "whole_molecule": {"held_by": "no bond or hydrogen bond, going by distances", "shortest_distances_Å": {"its Cl to the face's Si": 3.53}, "height_of_its_Mo_above_the_undisturbed_layer's_highest_heavy_atom_Å": 0.4, "bader_charge_of_the_bound_molecule_e": 0.0, "binding_energy_eV": {"r²SCAN+rVV10": -0.66, "rev-vdW-DF2": -0.58, "optB88-vdW": -0.86, "HSE06-D3(BJ)": -0.81, "spread": "0.28 eV (42%)"}, "vibrations": "estimated", "desorption": {"log10_prefactor_per_second_at_400_C": 16.5, "log10_rate_constant_per_second": {"r²SCAN+rVV10": [11.6, 12.7, "at once"], "rev-vdW-DF2": [12.4, "at once", "at once"], "optB88-vdW": [9.6, 11.2, 12.2], "HSE06-D3(BJ)": [10.1, 11.6, 12.5], "spread": [2.8, null, null]}}}, "fastest_reaction_by_r²SCAN+rVV10_at_400_C": {"equation": "O–H* + MoCl₅ → O–MoCl₄* + HCl", "sort": "exchange of its Cl with the face's O–H", "lengths_at_its_top_Å": {"O–H, parting": 1.31, "H–Cl, forming": 1.47, "Mo–O, forming": 1.99}, "barrier_eV": {"r²SCAN+rVV10": 0.84, "rev-vdW-DF2": 0.98, "optB88-vdW": 0.98, "HSE06-D3(BJ)": 1.0, "spread": "0.16 eV (19%)"}, "top_eV": {"r²SCAN+rVV10": 0.18, "rev-vdW-DF2": 0.41, "optB88-vdW": 0.12, "HSE06-D3(BJ)": 0.19, "spread": "0.29 eV (161%)"}, "reaction_energy_with_the_by_product_in_the_gas_eV": {"r²SCAN+rVV10": 0.12, "rev-vdW-DF2": 0.32, "optB88-vdW": 0.11, "HSE06-D3(BJ)": 0.03, "spread": "0.29 eV (242%)"}, "vibrations": "calculated and from the clean face and estimated", "log10_prefactor_per_second_at_400_C": 12.1, "notes_on_the_results": {"doubts": ["In DFT its products didn't keep the equation's bonds while they lay together on the surface, so only their energy apart is given."]}}, "log10_rate_of_the_fastest_reaction_per_site_per_second": {"r²SCAN+rVV10": [-2.1, -1.8, -1.5], "rev-vdW-DF2": [-4.3, -3.5, -3.0], "optB88-vdW": [-1.5, -1.3, -1.2], "HSE06-D3(BJ)": [-2.2, -1.9, -1.6], "spread": [2.8, 2.2, 1.8]}, "other_reactions": [{"equation": "O–[C₃H₉Si]* + MoCl₅ → O–MoCl₄* + [C₃H₉Si]Cl, where the inhibitor's group is in square brackets", "doubts": ["Some of these results are doubtful; see the notes after them."], "r²SCAN+rVV10": {"top_eV": 1.19, "reaction_energy_with_the_by_product_in_the_gas_eV": -0.05}, "notes_on_the_results": {"doubts": ["Its saddle wasn't followed down to the reactants and the products."]}}]}}, "comparison": {"about": "These are calculated steps on ideal slabs, and no forecast of whether or where a film grows, even where the methods agree. A rule that we built on such steps called 22 of 50 published cases of selective deposition rightly (44%), where always saying “no selectivity” gets 25. What follows comes from the same states as the rates above. The precursor's uptake is how often an empty site gains it for at least a second. Where the bound molecule stays that long, every collision is assumed to count, less any that a calculated saddle before that state turns back. Otherwise it's the collisions times the chance of its likeliest reaction that leaves its central atom there. It has a range where a product can fall back or carry that atom off, or where the whole molecule, if it ignored its neighbours, would fill most sites but leaves within a second, as the further step that uses that state up takes a second or no time. Where r²SCAN+rVV10 has a by-product leave within that second, its calculated exit is the further step, and gives no range. By our own criterion the inhibitor stays where a lone molecule takes the layer's form within 100 s at 100 Pa, and then can't return to the gas within a second. A form that loses an H to a metal, or an acidic one to a bare metallic nitride's N or a metal's adsorbed O (whose hop to the metal is assumed), stays instead unless it's over 0.2 eV uphill in free energy, with that H adsorbed or gone as H₂ at 0.1 Pa, and always where we lack the H's energy. The layer is then taken to be complete, unless heat removes one of its molecules, or takes one over the top of a scission on a metal (other than a β hydrogen's), within a second, which may only thin it, and the precursor then has no rate. Nor has it where a form that wouldn't last crosses such a top, or loses one of two fragments other than H, sooner than it returns to the gas. Otherwise, where no form stays the surface is taken to be clean, though a few molecules may still break there, and where only another form does, whose layer wasn't calculated, the precursor has no rate. A layer is full by our own cut-off on what a further molecule gains, and a missing molecule's site is as it was before the inhibitor came. Further bonds, cross-links and reactions of a molecule's leftover ligands are left out, and only a few sorts of loss were searched. A form that has given off a by-product is assumed not to return, though on a hydroxylated oxide it might, by taking a neighbouring OH's proton.", "the_inhibitor's_fate": {"TiC(100)": {"r²SCAN+rVV10": ["reacts too slowly to stay", "doesn't stay", "doesn't stay"], "rev-vdW-DF2": ["reacts too slowly to stay", "doesn't stay", "doesn't stay"], "optB88-vdW": ["reacts too slowly to stay", "doesn't stay", "doesn't stay"]}, "SiO₂": {"r²SCAN+rVV10": ["stays", "is thinned by heat", "is thinned by heat"], "rev-vdW-DF2": ["stays", "is thinned by heat", "is thinned by heat"], "optB88-vdW": ["stays", "is thinned by heat", "is thinned by heat"], "HSE06-D3(BJ)": ["stays", "is thinned by heat", "is thinned by heat"], "ωB97M-V": ["stays", "is thinned by heat", "is thinned by heat"]}}, "log10_of_the_precursor's_uptake_on_TiC(100)_over_that_on_SiO₂": {"without the inhibitor": {"r²SCAN+rVV10": [1.0, 1.8, 2.2], "rev-vdW-DF2": [2.0, 2.5, 2.8], "optB88-vdW": [0.0, 0.4, 1.0], "spread": [2.0, 2.1, 1.8]}}, "at_400_C": {"the inhibitor": "By r²SCAN+rVV10, on TiC(100) the inhibitor doesn't stay, and on SiO₂ it is thinned by heat. On SiO₂ the inhibitor's own barrier is rough, as its top is no saddle. On SiO₂ heat removes a better-held molecule of the layer in very roughly 10^-2 s (C₃H₉OSi* + H* → C₃H₁₀OSi, +2.2 eV), but that uses up the acidic H, and so only thins it. What that leaves can differ from the calculated gap.", "without the inhibitor": "By r²SCAN+rVV10, on TiC(100) the precursor binds by 4.4 eV and stays, and is assumed to be taken up at every collision, which is an upper limit, as any barrier on its way in is left out. On SiO₂ the precursor is taken up by reacting (O–H* + MoCl₅ → O–MoCl₄* + HCl), at about 10^2 s⁻¹. On SiO₂ that reaction may have an easier way than the one that is given, so the rate may be too low. Its calculated uptake is at least tenfold faster on TiC(100) by r²SCAN+rVV10 and rev-vdW-DF2, but within tenfold on the two by optB88-vdW. It's over 1 s⁻¹ on both by all 3 methods."}}}